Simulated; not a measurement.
{"formula": "Cs4FeO3", "space_group": "P-1", "property": "magnetic ground state among collinear orders", "method": {"name": "r²SCAN+U+rVV10 (U = 2.5 eV on Fe)", "program": "dft", "known_error": "On oxides and halides with a U in our tests, it told rightly whether a magnet has a net moment or is an antiferromagnet in 158 of 184, missed measured ordered moments by 0.3 μB on average, and gave an order to 10 of 11 that really have none. Its competing phases and elements may have used one too. Put on one zero, their energies agreed within 0.13 meV per atom in nine of ten, but about one magnetic run in fifty ended in another state."}, "notes": ["The moments are spins alone, and a site's is that within a sphere whose radius is about 0.4 of its atom's shortest bond.", "A label such as O1 counts that element's sites, in the structure's order.", "In our tests on oxides, the gap in r²SCAN with a U missed measured ones by 0.5 eV on average, and was about as often too wide as too narrow."], "caution": "Some of these results are doubtful; see the notes after them.", "values": {"magnetic_order": "antiferromagnetic", "kind_of_order_is_decided_in_this_method": true, "net_moment_μB_per_formula_unit": 0.0, "site_moments_μB": {"Fe": [3.21, -3.21], "O1": [0.11, -0.11], "O2": [0.11, -0.11], "O3": [0.11, -0.11]}, "list_of_orders": [{"order": "the ground state's order (spins opposed in all of the Fe–Fe pairs at 5.40 Å, all at 5.92 Å, all at 6.18 Å and none at 6.31 Å)", "energy_meV_per_magnetic_atom": -1.6}, {"order": "spins opposed in all of the Fe–Fe pairs at 5.40 Å, none at 5.92 Å, all at 6.18 Å and all at 6.31 Å", "energy_meV_per_magnetic_atom": -1.2}, {"order": "spins opposed in none of the Fe–Fe pairs at 5.40 Å, all at 5.92 Å, all at 6.18 Å and all at 6.31 Å", "energy_meV_per_magnetic_atom": -0.9}, {"order": "spins opposed in none of the Fe–Fe pairs at 5.40 Å, all at 5.92 Å, all at 6.18 Å and none at 6.31 Å", "energy_meV_per_magnetic_atom": -0.9}, {"order": "parallel spins", "energy_meV_per_magnetic_atom": 0}]}, "structure": {"cell": {"a": 7.01, "b": 7.041, "c": 9.848, "alpha": 80.99, "beta": 71.12, "gamma": 64.21}, "sites": [["Cs", "2i", 0.0193, 0.2579, 0.4069], ["Cs", "2i", 0.207, 0.2025, 0.0099], ["Cs", "2i", 0.2661, 0.6498, 0.1477], ["Cs", "2i", 0.4442, 0.2134, 0.6191], ["Fe", "2i", 0.3136, 0.7965, 0.7638], ["O", "2i", 0.1309, 0.0193, 0.6666], ["O", "2i", 0.2664, 0.551, 0.8271], ["O", "2i", 0.4471, 0.1769, 0.206]], "relaxed_in": "r²SCAN+U+rVV10 (U = 2.5 eV on Fe)", "starting_structure": "a calculated one from the Materials Project"}, "ground_state": {"method": "r²SCAN+U+rVV10", "program": "dft", "energy_above_hull_meV_per_atom": 0}, "notes_on_the_results": {"notes": ["By their coarse meshes of k-points, the list's energies can be several meV off.", "Spins are opposed in all of the Fe–Fe pairs at 5.40 Å and in all at 5.92 Å. The spins form (−1 1 1) layers 1.6 Å apart, two up and two down.", "This is the lowest state found from 17 collinear starts. The list's distances and energies, per Fe, are from rougher runs with fewer k-points, on the structure relaxed from parallel spins. With the full k-points, and relaxed only where that promised a gain, this state lies 1.5 meV per Fe below parallel spins. Relaxing this order promised next to no gain, so its structure is the one to which the parallel start relaxed. The list leaves out further states, from −0.7 up.", "The electrons with a U may settle in several states, and this is the lowest that a search found in this cell."]}}